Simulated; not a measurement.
{"formula": "BaIn2Se4", "space_group": "Cccm", "property": "relaxed structure and formation energy", "method": {"name": "r²SCAN+rVV10", "program": "dft"}, "notes": ["A learned potential took the relaxation's first steps, and DFT finished it. No distortion of lower symmetry was looked for, except any that an order of spins or orbitals brings, so the crystal may be unstable against one.", "The hull is built from a list of measured and predicted phases of these elements, in the same method. Most of those were relaxed by a learned potential and then loosely by DFT, which in a few left the potential's cell as it was.", "A label such as Se1 counts that element's sites, in the structure's order.", "The formation energy is relative to bcc Ba, fcc In and trigonal Se.", "The gap in r²SCAN+rVV10 is typically 20 to 30% too narrow, by our tests."], "structure": {"cell": {"a": 6.778, "b": 11.29, "c": 11.413}, "sites": [["Ba", "4a", 0, 0, 0.25], ["In", "8l", 0.0021, 0.2672, 0], ["Se", "8k", 0.25, 0.25, 0.1742], ["Se", "8l", 0.2275, 0.9239, 0]], "relaxed_in": "r²SCAN+rVV10", "before_relaxation": {"source": "a calculated one from the Open Quantum Materials Database", "space_group": "Cccm", "cell": {"a": 6.857, "b": 11.487, "c": 11.631}, "sites": [["Ba", "4a", 0, 0, 0.25], ["In", "8l", 0.002, 0.268, 0], ["Se", "8k", 0.25, 0.25, 0.1727], ["Se", "8l", 0.2241, 0.9224, 0]]}}, "values": {"formation_energy_eV_per_atom": -1.245, "energy_above_hull_meV_per_atom": 7, "cohesive_energy_eV_per_atom": 3.86, "band_gap_eV": 2.36, "gap_is_direct": true, "least_direct_gap_eV": 2.36, "density_g_per_cm3": 5.19, "volume_Å3_per_atom": 31.19, "magnetic_order": "none", "dimensions_of_bonding": 3, "is_polar": false, "nearest_neighbours_Å": {"In–Se": 2.57, "Ba–Se": 3.36}, "neighbours": {"Ba": "8 Se (4 at 3.36 and 4 at 3.40 Å)", "In": "4 Se (1 at 2.57, 2 at 2.61 and 1 at 2.66 Å) [InSe₄ tetrahedron, angles 98 to 121°]", "Se1": "2 In at 2.61 Å (81° apart) and 2 Ba at 3.40 Å", "Se2": "2 In at 2.57 and 2.66 Å (82° apart) and 2 Ba at 3.36 Å"}, "shortest_distances_of_other_pairs_Å": {"In–In": 3.38}, "lowest_mixture_of_other_formulas": [{"formula": "Ba2In2Se5", "space_group": "Pbca", "share_of_atoms": 0.643, "formation_energy_eV_per_atom": -1.519, "structure_is_from": "the Materials Project"}, {"formula": "In2Se3", "space_group": "I4_1/amd", "share_of_atoms": 0.357, "formation_energy_eV_per_atom": -0.674, "structure_is_by_analogy": true}], "energy_above_that_mixture_meV_per_atom": -28}, "measured": ["Measured on BaIn2Se4 (Fddd): band gap 2.62 eV (single crystal, 11 K, optical energy gap)."], "notes_on_the_results": {"notes": ["Through its 8 Se, Ba shares edges with 2 Ba and 4 In, and corners with 4 Ba and 8 In. Through its 4 Se, In shares edges with 2 Ba and 2 In, and corners with 4 Ba.", "The crystal lies 7 meV per atom above another structure of this formula, one from the Materials Project in space group Fddd. That structure has a formation energy of −1.252 eV per atom and 31.3 Å³ per atom, and is listed with 56 atoms in its primitive cell. On its own mesh of k-points, that structure's gap is 2.2 eV in r²SCAN+rVV10. The Materials Project or the COD lists a sample in that space group.", "The relaxed crystal is itself among the listed phases, one built by analogy with a form of BaGa₂Se₄.", "No moments survive from a start with parallel spins.", "The band gap is direct, at Γ."], "on_the_method": {"known_error": "On compounds with a large volume per atom in our tests, it missed measured formation enthalpies by 0.06 eV per atom and volumes by 1.7% on average. Its competing phases and elements may have used any of our builds. Put on one zero, their energies agreed within 0.13 meV per atom in nine of ten, but about one magnetic run in fifty ended in another state."}}, "run_times": {"relaxation_and_ground_state": ["The learned potential PET-MAD, first guess at the structure, which DFT may not use (14 atoms): 14 s on 4 vCPUs (AMD EPYC).", "r²SCAN+rVV10 single point (14 atoms, 24 k-points, spin-polarised): 21 s on 4 vCPUs (AMD EPYC).", "r²SCAN+rVV10 single point (14 atoms, 108 k-points): 10 s on 16 vCPUs (AMD EPYC).", "r²SCAN+rVV10 relaxation (14 atoms, 24 k-points, 5 steps): 11 s on 16 vCPUs (AMD EPYC).", "r²SCAN+rVV10 single point with band energies (14 atoms, 24 k-points, bands at 44 k-points): 13 s on 16 vCPUs (AMD EPYC).", "r²SCAN+rVV10 single point with band energies, 2 runs (14 atoms, 24 k-points): 15 s (bands at 9 k-points) and 15 s (bands at 6 k-points) on 4 vCPUs (AMD EPYC).", "Together these used 13 vCPU-minutes."]}}